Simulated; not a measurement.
{"material": "amorphous SiO₂/largely crystalline HfO₂ with an oxide layer of 50% Ca and 50% Mg, at 10.9×10¹⁴ cations/cm²", "family": "thinner and thicker dipole layers between amorphous silica and largely crystalline hafnia", "design": {"dopant": "Ca", "codopant": "Mg", "share": 50, "cations": 12}, "added_cations_1e14_per_cm2": {"Ca": 5.44, "Mg": 5.44}, "method": "Learned potentials made this structure. NEP89 quenched the two films, and PET-MAD relaxed them, and then, with every mass set to 25 u, melted the middle of the stack at 5000 K, held it at 3200 K for 4.5 ps, cooled it to 1400 K in 9 ps and then to 100 K, and relaxed it. r²SCAN at 500 eV (PAW, Γ point, dipole correction) then relaxed it for up to 12 steps, towards 0.12 eV/Å. Atoms tagged 0 stayed where the potentials put them, and those tagged 2 moved as one body. The undoped stacks' and crystalline oxides' values were calculated beforehand in the DFT code, with the same PAW files. A threshold shift is the vacuum step of a blank, which is the same stack with a layer of HfO₂, less this stack's. The blank's layer has as many cations as this one. What HSE06 adds to the blank is taken from a blank with eight. No cell was tested for whether bonds still join the silica to the hafnia.", "check_against_measurements": "At this dose the method failed its check. With La, Al and Y, mean shifts from the blank were 0.37 V off, where predicting no shift gives 0.29, though the three came out in the measured order. From the stack with no layer, which wasn't the check's zero, they were 0.20 V off. The measured values were interpolated or scaled from other doses, and the other elements and quantities are unchecked at this one. No measured shift was compared for Ca. Measured with Mg alone, in other stacks: −0.2 V (Ritzenthaler et al., ICICDT 2015) and −0.5 V (Sato et al., VLSI Symposium 2008), both at unknown doses.", "limits": "There is no silicon channel, gate metal or fixed charge, and the layer was put at the interface by hand. The potentials have no explicit long-range electrostatics. PET-MAD's energies favour large dipoles more than r²SCAN's do, so it probably exaggerates differences between layers. The slab's free faces can set its gap. The melt's height is fixed by an assumed volume for each oxide, which the added thickness mostly repeats.", "note": "This is one small glass. Its step scatters from glass to glass by 0.6 to 1.2 V, depending on the layer, so only the mean of many is a prediction. A state's shares are as the DFT code divides it among the atoms, and another division would give other shares.", "zero_of_the_shifts": "The blank only adds HfO₂ to HfO₂, which should shift nothing, yet its vacuum step lies 0.41 ± 0.05 V from that of the stack with no layer, for an unknown cause. So the zero of these shifts is unsure by about that much, and those from the blank were mostly more negative than the measured ones.", "threshold_shift_of_all_cells_V": {"mean": -1.0, "standard_error": 0.08, "cells": 127, "mean_from_the_stack_with_no_layer": -0.579}, "r2SCAN": {"vacuum_step_hafnia_less_silica_eV": -1.251, "slab_gap_eV": 3.246, "highest_filled_state_shares": {"O": 0.91, "Si": 0.0, "Hf": 0.0, "Mg": 0.02, "Ca": 0.06}, "lowest_empty_state_shares": {"O": 0.39, "Si": 0.0, "Hf": 0.61, "Mg": 0.0, "Ca": 0.0}, "threshold_shift_V": -0.626, "largest_force_left_eV_per_angstrom": 0.1, "dopants": {"Ca": {"effective_coordination_number": 4.5, "oxygen_bond_angstrom": 2.343, "share_of_its_oxygens_on_Si": 0.59, "share_of_its_oxygens_on_Hf": 0.45}, "Mg": {"effective_coordination_number": 4.59, "oxygen_bond_angstrom": 2.051, "share_of_its_oxygens_on_Si": 0.42, "share_of_its_oxygens_on_Hf": 0.58}}, "Si_O_Si_bridges": 40, "oxygens_on_one_Si": 16, "O_O_bonds": 0}, "structure_from_the_learned_potentials": {"cell_angstrom": [10.5, 10.5, 29.0], "elements": "O O O O O O Si O O O O Si O Si O O O O O O Si Si O O O Si O O Si Si O O Si O O O Si Si O O O Si O Si O Si O O O O O Si Si Si O O Si Si O Si O Si O Si O O O Si O O O Si O O O Hf O O O Hf Hf Hf O O O Hf Hf O O O O O O O O O O O Hf O O Hf O Hf O Hf O O Hf Hf O O Hf O O Hf Hf Hf O O O O O Hf Hf Hf O O O O O O Hf O O O Hf Hf O O Hf Hf O O O Mg Mg O O Ca O Ca Mg Ca O O O Mg O Mg Ca O Mg Ca O O Ca O", "tags": "100011010110110101000100011010111101001101001011100110001101101100100010121122221211212212122221111112212112212121122112222121111212211211122212111111111111111111111111", "positions_angstrom": [[0.534, 5.463, 12.97], [0.661, 9.747, 8.082], [6.392, 0.08, 5.818], [7.056, 6.276, 7.707], [9.6, 2.268, 11.976], [6.541, 4.422, 9.504], [3.548, 4.322, 8.329], [1.33, 0.756, 12.396], [1.014, 5.761, 5.459], [1.626, 9.342, 10.535], [7.159, 0.25, 16.188], [2.032, 4.522, 5.758], [5.626, 6.07, 11.431], [7.374, 0.119, 9.49], [0.21, 8.219, 5.964], [8.406, 1.406, 9.081], [8.786, 9.761, 6.807], [3.973, 5.214, 9.595], [6.623, 9.384, 8.232], [3.448, 2.837, 8.976], [7.683, 5.137, 8.638], [5.556, 0.175, 15.809], [4.848, 4.446, 7.36], [6.923, 8.059, 5.882], [3.56, 4.6, 5.106], [10.245, 6.322, 9.489], [5.166, 3.391, 11.327], [0.083, 6.417, 7.871], [1.498, 10.391, 9.325], [8.781, 2.547, 7.832], [8.194, 9.65, 10.526], [2.969, 5.099, 12.116], [1.311, 9.618, 12.112], [2.496, 8.967, 12.963], [0.452, 0.403, 5.704], [1.485, 3.232, 11.562], [10.4, 6.648, 6.261], [6.131, 1.59, 6.385], [0.908, 5.514, 10.283], [10.216, 9.226, 12.334], [1.228, 3.154, 5.309], [1.405, 4.937, 11.761], [7.602, 1.926, 6.944], [0.953, 1.858, 6.27], [9.936, 7.739, 10.214], [5.069, 4.354, 5.753], [8.801, 5.61, 9.695], [8.144, 7.75, 12.446], [7.114, 2.066, 12.678], [2.431, 1.623, 6.88], [10.278, 2.245, 7.324], [0.582, 1.879, 11.459], [5.805, 1.873, 11.684], [3.51, 1.493, 8.072], [5.62, 2.829, 5.433], [5.017, 1.381, 7.538], [9.074, 8.512, 11.348], [8.517, 2.938, 13.057], [8.871, 6.285, 5.774], [5.303, 4.841, 10.496], [0.733, 1.222, 9.95], [7.275, 6.494, 6.116], [8.228, 4.508, 12.954], [9.146, 8.042, 16.744], [2.263, 4.556, 7.37], [8.531, 4.134, 7.7], [6.216, 0.891, 10.407], [10.399, 9.663, 6.637], [6.222, 5.468, 5.361], [3.064, 0.186, 8.881], [7.782, 7.946, 15.895], [7.186, 9.444, 6.696], [0.732, 1.856, 16.653], [4.053, 10.193, 23.881], [5.828, 1.166, 18.396], [9.327, 8.028, 19.772], [9.289, 2.546, 21.88], [7.549, 7.753, 23.836], [7.555, 10.195, 23.884], [5.8, 3.794, 23.464], [5.802, 2.719, 19.736], [7.552, 1.135, 22.359], [7.523, 3.866, 19.962], [7.65, 1.308, 20.186], [4.051, 2.5, 23.831], [9.725, 3.206, 16.443], [4.055, 6.38, 22.358], [9.302, 0.016, 22.07], [5.86, 5.984, 14.316], [4.05, 4.943, 23.889], [9.322, 9.422, 17.674], [2.295, 2.54, 21.878], [0.556, 4.94, 23.894], [9.297, 7.794, 21.878], [5.804, 0.017, 22.066], [5.81, 4.088, 18.18], [5.799, 6.617, 18.102], [2.975, 1.82, 18.022], [2.429, 2.696, 19.77], [7.574, 6.605, 20.195], [2.339, 6.86, 18.141], [5.805, 9.045, 23.456], [5.798, 2.543, 21.876], [3.831, 5.239, 18.502], [7.55, 4.945, 23.893], [9.201, 2.682, 19.792], [3.178, 6.934, 15.095], [0.546, 2.498, 23.834], [9.299, 3.795, 23.468], [7.613, 0.231, 18.207], [5.804, 5.264, 22.074], [1.957, 4.375, 18.92], [7.552, 6.383, 22.364], [2.172, 9.687, 18.156], [0.433, 4.764, 16.122], [2.306, 9.042, 23.456], [0.556, 6.377, 22.361], [7.552, 5.191, 18.382], [9.611, 4.204, 18.533], [2.311, 7.789, 21.872], [7.545, 2.502, 23.836], [4.059, 7.751, 23.829], [9.304, 5.268, 22.081], [3.981, 0.109, 18.497], [4.052, 1.131, 22.356], [2.153, 8.129, 19.652], [0.444, 6.71, 20.134], [7.365, 9.087, 19.4], [0.566, 1.702, 20.029], [0.561, 7.748, 23.828], [4.156, 9.04, 19.738], [2.304, 5.262, 22.071], [9.303, 9.046, 23.461], [4.036, 1.291, 20.27], [7.947, 4.45, 16.548], [0.554, 10.189, 23.887], [5.779, 7.753, 19.771], [2.669, 2.006, 15.916], [4.081, 6.57, 20.232], [2.3, 0.014, 22.068], [0.551, 1.13, 22.361], [2.302, 3.794, 23.464], [5.48, 9.777, 14.424], [5.805, 7.792, 21.872], [4.131, 3.832, 20.019], [0.581, 5.597, 18.233], [2.364, 5.125, 15.298], [10.379, 7.829, 15.748], [4.87, 1.647, 15.764], [9.602, 5.893, 14.483], [2.646, 0.227, 15.181], [7.771, 9.4, 14.184], [0.454, 0.316, 18.266], [2.031, 8.594, 15.905], [4.885, 9.646, 16.936], [0.364, 9.264, 19.84], [4.482, 1.354, 12.46], [3.729, 10.431, 13.577], [3.678, 4.536, 16.67], [7.016, 6.015, 12.743], [3.946, 6.862, 12.996], [9.164, 6.886, 17.982], [3.367, 3.152, 12.551], [5.36, 7.414, 15.895], [2.766, 3.293, 14.426], [9.048, 1.637, 18.03], [5.724, 3.99, 15.702], [9.05, 2.651, 14.585]]}, "structure_after_r2SCAN": {"cell_angstrom": [10.5, 10.5, 29.0], "elements": "O O O O O O Si O O O O Si O Si O O O O O O Si Si O O O Si O O Si Si O O Si O O O Si Si O O O Si O Si O Si O O O O O Si Si Si O O Si Si O Si O Si O Si O O O Si O O O Si O O O Hf O O O Hf Hf Hf O O O Hf Hf O O O O O O O O O O O Hf O O Hf O Hf O Hf O O Hf Hf O O Hf O O Hf Hf Hf O O O O O Hf Hf Hf O O O O O O Hf O O O Hf Hf O O Hf Hf O O O Mg Mg O O Ca O Ca Mg Ca O O O Mg O Mg Ca O Mg Ca O O Ca O", "tags": "100011010110110101000100011010111101001101001011100110001101101100100010121122221211212212122221111112212112212121122112222121111212211211122212111111111111111111111111", "positions_angstrom": [[0.626, 5.443, 12.948], [0.661, 9.747, 8.082], [6.392, 0.08, 5.818], [7.056, 6.276, 7.707], [9.546, 2.214, 11.745], [6.546, 4.36, 9.443], [3.548, 4.322, 8.329], [1.274, 0.757, 12.322], [1.014, 5.761, 5.459], [1.611, 9.335, 10.51], [7.254, 0.166, 15.814], [2.032, 4.522, 5.758], [5.697, 6.102, 11.271], [7.377, 0.11, 9.424], [0.21, 8.219, 5.964], [8.427, 1.386, 9.053], [8.786, 9.761, 6.807], [3.982, 5.244, 9.555], [6.623, 9.384, 8.232], [3.448, 2.837, 8.976], [7.683, 5.137, 8.638], [5.653, 0.105, 15.438], [4.848, 4.446, 7.36], [6.923, 8.059, 5.882], [3.56, 4.6, 5.106], [10.239, 6.326, 9.464], [5.177, 3.398, 11.247], [0.083, 6.417, 7.871], [1.508, 10.379, 9.3], [8.781, 2.547, 7.832], [8.179, 9.656, 10.482], [3.003, 5.067, 11.969], [1.257, 9.619, 12.07], [2.424, 8.933, 12.919], [0.452, 0.403, 5.704], [1.438, 3.234, 11.434], [10.4, 6.648, 6.261], [6.131, 1.59, 6.385], [0.902, 5.529, 10.246], [10.158, 9.24, 12.27], [1.228, 3.154, 5.309], [1.424, 4.922, 11.694], [7.602, 1.926, 6.944], [0.953, 1.858, 6.27], [9.96, 7.779, 10.109], [5.069, 4.354, 5.753], [8.785, 5.636, 9.701], [8.166, 7.676, 12.286], [7.075, 2.016, 12.537], [2.431, 1.623, 6.88], [10.278, 2.245, 7.324], [0.563, 1.872, 11.347], [5.781, 1.848, 11.534], [3.51, 1.493, 8.072], [5.62, 2.829, 5.433], [5.017, 1.381, 7.538], [9.07, 8.5, 11.238], [8.501, 2.852, 12.858], [8.871, 6.285, 5.774], [5.322, 4.838, 10.418], [0.757, 1.228, 9.855], [7.275, 6.494, 6.116], [8.27, 4.428, 12.763], [9.259, 7.959, 16.392], [2.263, 4.556, 7.37], [8.531, 4.134, 7.7], [6.189, 0.886, 10.265], [10.399, 9.663, 6.637], [6.222, 5.468, 5.361], [3.064, 0.186, 8.881], [7.916, 7.879, 15.509], [7.186, 9.444, 6.696], [0.813, 1.747, 16.347], [4.127, 9.967, 23.473], [5.891, 1.002, 18.009], [9.408, 7.856, 19.398], [9.364, 2.321, 21.472], [7.624, 7.527, 23.428], [7.629, 9.97, 23.476], [5.875, 3.568, 23.056], [5.856, 2.543, 19.334], [7.626, 0.91, 21.95], [7.571, 3.666, 19.581], [7.738, 1.097, 19.787], [4.125, 2.274, 23.423], [9.804, 3.067, 16.151], [4.13, 6.154, 21.95], [9.377, -0.21, 21.662], [5.921, 5.828, 14.075], [4.124, 4.718, 23.481], [9.416, 9.338, 17.304], [2.37, 2.314, 21.47], [0.63, 4.714, 23.485], [9.372, 7.568, 21.47], [5.879, -0.209, 21.658], [5.878, 3.924, 17.781], [5.892, 6.452, 17.693], [3.046, 1.623, 17.686], [2.481, 2.499, 19.39], [7.648, 6.402, 19.795], [2.427, 6.646, 17.768], [5.879, 8.82, 23.048], [5.872, 2.318, 21.467], [3.862, 5.028, 18.102], [7.625, 4.719, 23.485], [9.261, 2.512, 19.404], [3.319, 6.787, 14.86], [0.62, 2.272, 23.426], [9.374, 3.569, 23.06], [7.681, 0.078, 17.843], [5.878, 5.039, 21.666], [1.993, 4.178, 18.564], [7.626, 6.158, 21.955], [2.253, 9.479, 17.778], [0.487, 4.641, 15.852], [2.38, 8.816, 23.048], [0.63, 6.152, 21.953], [7.614, 5.03, 18.018], [9.659, 4.067, 18.194], [2.386, 7.563, 21.463], [7.619, 2.276, 23.428], [4.134, 7.525, 23.421], [9.378, 5.042, 21.673], [4.052, -0.088, 18.103], [4.126, 0.905, 21.948], [2.236, 7.924, 19.257], [0.514, 6.51, 19.732], [7.437, 8.891, 18.993], [0.621, 1.498, 19.624], [0.635, 7.522, 23.42], [4.244, 8.838, 19.331], [2.378, 5.036, 21.663], [9.377, 8.821, 23.053], [4.107, 1.083, 19.88], [8.046, 4.386, 16.165], [0.628, 9.963, 23.479], [5.856, 7.559, 19.371], [2.752, 1.992, 15.631], [4.174, 6.352, 19.825], [2.375, -0.212, 21.659], [0.626, 0.904, 21.953], [2.376, 3.568, 23.056], [5.574, 9.721, 14.044], [5.879, 7.567, 21.463], [4.186, 3.638, 19.613], [0.648, 5.429, 17.858], [2.365, 5.022, 14.938], [10.511, 7.722, 15.438], [4.978, 1.578, 15.382], [9.549, 5.787, 14.364], [2.781, 0.167, 14.996], [7.929, 9.459, 13.892], [0.566, 0.143, 17.876], [2.138, 8.491, 15.504], [5.018, 9.529, 16.546], [0.454, 9.063, 19.47], [4.425, 1.313, 12.218], [3.773, 10.388, 13.355], [3.646, 4.194, 16.314], [7.101, 5.967, 12.552], [4.036, 6.82, 12.792], [9.228, 6.776, 17.595], [3.359, 3.094, 12.294], [5.525, 7.344, 15.579], [2.681, 3.189, 14.084], [9.06, 1.539, 17.625], [5.819, 3.871, 15.344], [9.066, 2.475, 14.336]]}, "run_times": ["melt and quench of 2 cells with the learned potential PET-MAD, 64 runs (168 atoms): 3,122 to 6,261 s each on 4 vCPUs (AMD EPYC, Intel Xeon).", "r²SCAN relaxation, 127 runs (168 atoms): 114 to 1,164 s each on 16 vCPUs (AMD EPYC, Intel Xeon).", "HSE06 single point, 4 runs (168 atoms): 612 to 856 s each on 16 vCPUs (AMD EPYC, Intel Xeon)."]}